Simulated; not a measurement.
{"formula": "Ba3RuN3", "space_group": "P6_3/m", "property": "Bader charges", "method": {"name": "r²SCAN, with Bader's analysis of the density", "program": "our DFT code", "known_error": "In our tests on over 100 crystals, our DFT code's and VASP's mean charges of an element differed by 0.01 e in the median, and by about 0.3 e at most, in perchlorates, where our DFT code's match a calculation with all the electrons."}, "notes": ["A Bader charge is not an oxidation state: in a salt it's usually smaller, and in an alloy it also counts how the atoms share the space.", "Our own script averages the atoms' charges, and gives any maximum of the density on a bond between two like atoms of a non-metal or metalloid to those atoms.", "Electrons between the atoms, as in an electride, count as an atom's unless the density has a maximum there.", "The remaining notes are on the crystal's structure and ground state.", "r²SCAN can give a metal moments that are too large, or that the real one lacks, and can choose the wrong order."], "caution": "The crystal's structure or ground state is in some doubt; see the notes after the results.", "structure": {"cell": {"a": 8.23, "c": 5.554}, "sites": [["Ba", "6h", 0.362, 0.0935, 0.25], ["Ru", "2c", "1/3", "2/3", 0.25], ["N", "6h", 0.1201, 0.6859, 0.25]], "relaxed_in": "r²SCAN", "starting_structure": "a calculated one from the Materials Project"}, "values": {"mean_charges_e": {"Ba": 1.25, "Ru": 0.66, "N": -1.42}, "mean_basin_volumes_Å3": {"Ba": 28.8, "Ru": 20.5, "N": 17.2}, "electrons_outside_the_atoms_per_formula_unit": 0.17}, "ground_state": {"method": "r²SCAN", "program": "our DFT code", "energy_above_hull_meV_per_atom": 0, "magnetic_order": "antiferromagnetic"}, "notes_on_the_results": {"notes": ["The density has maxima away from the nuclei, whose 0.17 electrons per formula unit belong to no atom.", "The basins leave out 3% of the cell, where the density is under 0.001 electrons per bohr³ or belongs to no atom.", "The remaining notes are on the crystal's structure and ground state.", "The ground state's bands, in r²SCAN, touch or overlap only slightly, and that functional can close a real gap.", "The ground state leaves out spin–orbit coupling, which is strong on Ru, and can change or remove the moments, and with them the order and any gap."]}, "run_times": {"this_property": ["Our DFT code, r²SCAN single point with Bader charges (28 atoms, 144 k-points, spin-polarised): 86 s on 16 vCPUs (AMD EPYC)."]}}